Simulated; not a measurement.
{"formula": "Ni9PdAl2", "space_group": "P4/mmm", "property": "Bader charges", "method": {"name": "r²SCAN, with Bader's analysis of the density", "program": "our DFT code", "known_error": "In our tests on over 100 crystals, our DFT code's and VASP's mean charges of an element differed by 0.01 e in the median, and by about 0.3 e at most, in perchlorates, where our DFT code's match a calculation with all the electrons."}, "notes": ["Sites are numbered by element in the order of the structure's list, and are given only where an element's atoms differ by 0.05 e or more.", "A Bader charge is not an oxidation state: in a salt it's usually smaller, and in an alloy it also counts how the atoms share the space.", "Our own script averages the atoms' charges, and gives any maximum of the density on a bond between two like atoms of a non-metal or metalloid to those atoms.", "Electrons between the atoms, as in an electride, count as an atom's unless the density has a maximum there.", "The remaining notes are on the crystal's structure and ground state.", "r²SCAN can give a metal moments that are too large, or that the real one lacks, and can choose the wrong order."], "values": {"mean_charges_e": {"Ni": -0.41, "Pd": -0.37, "Al": 2.04}, "charges_of_unlike_sites_e": {"Ni1": 0.1, "Ni2": -0.71, "Ni3": -0.6, "Ni4": -0.3}, "mean_basin_volumes_Å3": {"Ni": 12.3, "Pd": 14.4, "Al": 5.0}}, "structure": {"cell": {"a": 3.559, "c": 10.64}, "sites": [["Ni", "1a", 0, 0, 0], ["Ni", "2e", 0, 0.5, 0.5], ["Ni", "2g", 0, 0, 0.3357], ["Ni", "4i", 0, 0.5, 0.1727], ["Pd", "1c", 0.5, 0.5, 0], ["Al", "2h", 0.5, 0.5, 0.3363]], "relaxed_in": "r²SCAN", "starting_structure": "a calculated one from the Materials Project"}, "ground_state": {"method": "r²SCAN", "program": "our DFT code", "energy_above_hull_meV_per_atom": 64, "magnetic_order": "ferromagnetic"}, "run_times": {"this_property": ["Our DFT code, r²SCAN single point with Bader charges (12 atoms, 726 k-points, spin-polarised): 39 s on 16 vCPUs (AMD EPYC)."]}}